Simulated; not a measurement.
{"formula": "C10H11CrNO2", "space_group": "P2_1/m", "property": "electric field gradients and quadrupole couplings", "method": {"name": "r²SCAN+rVV10", "program": "dft", "known_error": "In our tests on 74 crystals, 83 quadrupole couplings of various elements lay typically 10% from the measured ones, and within 25% four times in five, though small ones can be far off."}, "notes": ["The gradients are for atoms at rest. Vzz is the tensor's principal value of largest size. A coupling is the size of eQVzz/h, for the isotope's tabulated quadrupole moment Q (Stone, IAEA, INDC(NDS)-0833, 2021). A site's number counts its element's sites in the structure's order.", "Our tests had no ²H, and no ¹⁴N in a molecule. Where water or a CH₃, NH₃ or NH₄ group turns, a measured coupling is an average, and can be far smaller.", "The remaining notes are on the crystal's structure and ground state.", "In a crystal of molecules, the gap in r²SCAN+rVV10 was typically 35 to 45% narrower than by G₀W₀ in our tests."], "structure": {"cell": {"a": 5.677, "b": 10.385, "c": 8.344, "beta": 96.22}, "sites": [["N", "2e", 0.1816, 0.25, 0.4103], ["H", "2e", 0.5696, 0.25, 0.7843], ["H", "4f", 0.1583, 0.5402, 0.1462], ["H", "4f", 0.189, 0.0488, 0.423], ["H", "4f", 0.1729, 0.1294, 0.611], ["H", "4f", 0.2784, 0.1211, 0.9656], ["H", "4f", 0.4432, 0.1266, 0.5215], ["Cr", "2e", 0.874, 0.25, 0.0913], ["C", "2e", 0.0556, 0.25, 0.2719], ["C", "2e", 0.7551, 0.25, 0.8296], ["C", "4f", 0.129, 0.1817, 0.9264], ["C", "4f", 0.1018, 0.6393, 0.1324], ["C", "4f", 0.2506, 0.1309, 0.4969], ["C", "4f", 0.3164, 0.6316, 0.8302], ["O", "4f", 0.4375, 0.5561, 0.7761]], "relaxed_in": "r²SCAN+rVV10", "starting_structure": "a measured one from the Crystallography Open Database"}, "values": {"sites": {"N": {"Vzz_1e21_V_per_m2": -7.5, "asymmetry": 0.23, "Vzz_axis": "at 87° to its shortest bond (to C)", "isotope": "14N", "quadrupole_coupling_size_MHz": 3.71, "highest_NQR_line_MHz": 2.99}, "H1": {"Vzz_1e21_V_per_m2": 3.0, "asymmetry": 0.05, "isotope": "2H", "quadrupole_coupling_size_MHz": 0.207, "highest_NQR_line_MHz": 0.158}, "H2": {"Vzz_1e21_V_per_m2": 2.92, "asymmetry": 0.03, "isotope": "2H", "quadrupole_coupling_size_MHz": 0.202, "highest_NQR_line_MHz": 0.153}, "H3": {"Vzz_1e21_V_per_m2": 2.81, "asymmetry": 0.08, "isotope": "2H", "quadrupole_coupling_size_MHz": 0.194, "highest_NQR_line_MHz": 0.149}, "H4": {"Vzz_1e21_V_per_m2": 2.69, "asymmetry": 0.07, "isotope": "2H", "quadrupole_coupling_size_MHz": 0.186, "highest_NQR_line_MHz": 0.142}, "H5": {"Vzz_1e21_V_per_m2": 2.98, "asymmetry": 0.05, "isotope": "2H", "quadrupole_coupling_size_MHz": 0.206, "highest_NQR_line_MHz": 0.157}, "H6": {"Vzz_1e21_V_per_m2": 2.75, "asymmetry": 0.07, "isotope": "2H", "quadrupole_coupling_size_MHz": 0.19, "highest_NQR_line_MHz": 0.146}, "Cr": {"Vzz_1e21_V_per_m2": -2.91, "asymmetry": 0.46, "isotope": "53Cr", "quadrupole_coupling_size_MHz": 10.6, "highest_NQR_line_MHz": 5.46}, "C1": {"Vzz_1e21_V_per_m2": -3.94, "asymmetry": 0.66}, "C2": {"Vzz_1e21_V_per_m2": 1.95, "asymmetry": 0.25}, "C3": {"Vzz_1e21_V_per_m2": 2.42, "asymmetry": 0.24}, "C4": {"Vzz_1e21_V_per_m2": 2.44, "asymmetry": 0.29}, "C5": {"Vzz_1e21_V_per_m2": 3.54, "asymmetry": 0.07}, "C6": {"Vzz_1e21_V_per_m2": -6.17, "asymmetry": 0.14}, "O": {"Vzz_1e21_V_per_m2": -1.7, "asymmetry": 0.13, "isotope": "17O", "quadrupole_coupling_size_MHz": 1.05, "highest_NQR_line_MHz": 0.314}}}, "ground_state": {"method": "r²SCAN+rVV10", "program": "dft", "energy_above_hull_meV_per_atom": 326, "magnetic_order": "none"}, "notes_on_the_results": {"notes": ["By Löwdin's projections, N's p orbital along the axis of Vzz holds 1.52 electrons, and the two across it 1.18 each on average. These counts move charge from anions to cations, so they compare only between sites with like neighbours, and to about 0.03 electron. In our tests such counts followed large changes of a gradient, but not always those of about 10%.", "The remaining notes are on the crystal's structure and ground state.", "Its volume ends 8% smaller than in the measured structure from which it began. The calculation leaves out thermal and zero-point expansion."]}, "run_times": {"this_property": ["r²SCAN+rVV10 single point with electric field gradients (50 atoms, 84 k-points): 18 s on 16 vCPUs (AMD EPYC).", "r²SCAN+rVV10 single point (50 atoms, 84 k-points): 27 s on 16 vCPUs (AMD EPYC).", "Together these used 12 vCPU-minutes."]}}